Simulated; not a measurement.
{"formula": "Hf2CuAu", "space_group": "P4mm", "property": "Bader charges", "method": {"name": "r²SCAN, with Bader's analysis of the density", "program": "our DFT code", "known_error": "In our tests on over 100 crystals, our DFT code's and VASP's mean charges of an element differed by 0.01 e in the median, and by about 0.3 e at most, in perchlorates, where our DFT code's match a calculation with all the electrons."}, "notes": ["A Bader charge is not an oxidation state: in a salt it's usually smaller, and in an alloy it also counts how the atoms share the space.", "Our own script averages the atoms' charges, and gives any maximum of the density on a bond between two like atoms of a non-metal or metalloid to those atoms.", "Electrons between the atoms, as in an electride, count as an atom's unless the density has a maximum there.", "The values leave out spin–orbit coupling."], "caution": "Some of these results are doubtful; see the notes after them.", "structure": {"cell": {"a": 3.376, "c": 6.326}, "sites": [["Hf", "1a", 0, 0, 0], ["Hf", "1b", 0.5, 0.5, 0.303], ["Cu", "1a", 0, 0, 0.5294], ["Au", "1b", 0.5, 0.5, 0.7541]], "relaxed_in": "r²SCAN", "starting_structure": "a calculated one from the Open Quantum Materials Database"}, "values": {"mean_charges_e": {"Hf": null, "Cu": -0.53, "Au": -1.22}, "mean_basin_volumes_Å3": {"Hf": 16.7, "Cu": 15.4, "Au": 22.3}, "electrons_outside_the_atoms_per_formula_unit": null}, "ground_state": {"method": "r²SCAN", "program": "our DFT code", "energy_above_hull_meV_per_atom": 17, "magnetic_order": "none"}, "notes_on_the_results": {"notes": ["The density has maxima away from the nuclei, whose 0.23 electrons per formula unit belong to no atom.", "Some are so faint that a small change of the density could remove them. Hf has +0.99 e with them and about +0.88 without, so its charge is not settled."]}, "run_times": {"this_property": ["Our DFT code, r²SCAN single point with Bader charges (4 atoms, 2,800 k-points): 46 s on 4 vCPUs (AMD EPYC)."]}}